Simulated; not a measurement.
{"formula": "WTe2", "space_group": "P6_3/mmc", "property": "point defect", "of": {"defect": "V on W's site"}, "method": {"name": "r²SCAN+rVV10 supercell at one k-point, searched from several starting structures in PBEsol, corrected for its size, and set against HSE06's band edges", "program": "VASP 6.6.1, with our DFT code for the band edges and the permittivity, and pydefect 0.10.1 for the correction", "known_error": "Twenty-nine levels of Ti to Cu, nearly all in tetrahedral semiconductors, were 0.2 eV from measured ones on average, but both in gaps of over 3.5 eV were 0.8 too high; formation energies were 0.5 eV off for Schottky and Frenkel pairs, nearly all in halides, and a like calculation of neutral oxygen vacancies was 0.8 eV off."}, "notes": ["Charges from +2 to −1 were calculated, in a supercell of 54 atoms whose images lie 10.6 Å apart. There, at one mean-value k-point, away from Γ, VASP relaxed 18 defect structures with PBEsol, and then, with r²SCAN+rVV10, the best at each charge that the defect held. A relaxation stops, often at its first step in the second functional, once it is predicted to gain under 4 meV more in the first or 8 meV in the second, and that gain is counted. One that runs out of steps may have up to 50 meV left. The size correction (after Kumagai and Oba) uses a static permittivity of 8.3 to 18.5 by axis.", "Where V has a partly filled d or f shell, its levels are less sure, since r²SCAN misplaces such a shell.", "The remaining notes are on the crystal's structure and ground state.", "A real form can lie above another if it is made at high pressure or temperature. DFT can also misrank two forms, as r²SCAN puts rutile above anatase, and hcp Co above bcc.", "Without spin–orbit coupling, a narrow gap in r²SCAN+rVV10 of a compound of Sb, Te, Hg or Tl can be too wide as well as too narrow.", "With spin–orbit coupling a gap in r²SCAN+rVV10 is usually too narrow, so it needn't be nearer the real one than the gap without."], "caution": "Some of these results are doubtful; see the notes after them.", "structure": {"cell": {"a": 3.539, "c": 14.212}, "sites": [["W", "2c", "1/3", "2/3", 0.25], ["Te", "4f", "1/3", "2/3", 0.6234]], "relaxed_in": "r²SCAN+rVV10", "starting_structure": "a calculated one from the Materials Project"}, "values": {"host_band_gap_eV": 1.24, "stable_charges": [0, -1], "transition_levels": [{"charges": "0/-1", "above_valence_band_eV": 0.33, "below_conduction_band_eV": 0.91}], "formation_energy_with_fermi_level_at_valence_band_top_eV": {"+1": 0.9, "0": 0.78, "-1": 1.11}, "formation_energy_with_fermi_level_in_mid_gap_eV": 0.49, "growth_for_these_energies": {"favours_the_defect": "most", "chemical_potentials_from_elements_at_0_K_eV": {"V": -1.39, "W": 0.0}, "in_equilibrium_with": ["solid VTe₂ (structure by analogy)"]}, "unpaired_electrons": {"0": 1, "-1": 0}, "capture_of_a_carrier": {"charge_before": 0, "captures": "electron", "zero_phonon_line_eV": 0.91, "relaxation_energy_eV": 0.01, "mean_phonon_energy_meV": null, "huang_rhys_factor": null, "classical_barrier_to_nonradiative_capture_eV": null, "emission_peak_if_radiative_eV": 0.9, "emission_width_at_300_K_eV": 0.05}}, "ground_state": {"method": "r²SCAN+rVV10", "program": "our DFT code", "energy_above_hull_meV_per_atom": 30, "magnetic_order": "none"}, "notes_on_the_results": {"notes": ["Aligned by the mean electrostatic potential, HSE06's valence-band top lies 0.16 eV below r²SCAN+rVV10's, and its conduction-band bottom 0.11 eV above r²SCAN+rVV10's, whose gap is 0.97 eV with the supercell's settings. These values leave out spin–orbit coupling, which narrows the ground state's gap by 0.19 eV. Unless it is said below, a deep level stays put while those edges move, so its depth changes by that edge's shift.", "No positive state was found to be stable in the gap (though the crossing (+1/0) lies only 0.11 eV inside the valence band).", "At a charge of 0, with one unpaired electron and 66% of the atoms' spin on one V, it has 6 Te at 2.68 Å, where W had 6 Te at 2.72 Å. At a charge of −1, it has 6 Te at 2.67 Å, where W had 6 Te at 2.72 Å.", "At a charge of 0 the defect can capture an electron from the conduction-band bottom, which frees 0.91 eV. The atoms then move, by 1.0 amu^½ Å in mass-weighted distance, and give 0.01 eV to phonons, so the emission peaks at 0.90 eV. They relax too little within the cell for the phonons' energy to be told from noise, but by a classical estimate the band is 0.05 eV wide at half its height at 300 K. The two states' parabolas cross 20.4 eV up, which is the classical barrier to capture without light. Any error in HSE06's gap passes into these energies. This isn't the light of a transition within V's own d or f shells, which wasn't calculated. With so little relaxation the barrier can't be told from noise either. In our tests in GaN, this method's emission peaks were 0.15 to 0.9 eV too low.", "These further numbers aren't settled. At a charge of 0 the search for a trapped hole found one that is bound by 0.23 eV, but only 22% of it lies on its leading atom. The distortion that traps the hole costs 0.03 eV, so that its light would peak at 0.98 eV.", "With the Fermi level less than 0.13 eV below the conduction-band bottom its energy is below zero, so it would form until it had pushed the Fermi level back.", "At a charge of +1, where it isn't stable, the last carriers may be the band's own, which only so small a cell holds near the defect. Only the nearest neighbours are listed, so longer bonds may be left out.", "The remaining notes are on the crystal's structure and ground state.", "The crystal lies 30 meV per atom above another structure of this formula, one from the Materials Project in space group Pmn2_1."]}, "run_times": {"this_property": ["Our DFT code, r²SCAN single point, 2 runs (6 atoms): 4 s (98 k-points) and 4 s (363 k-points) on 4 vCPUs (AMD EPYC 9R45).", "Our DFT code, r²SCAN single point with band energies, 4 runs (6 atoms): from 4 s (98 k-points, bands at 24 k-points) to 9 s (128 k-points, bands at 4 k-points) on 4 vCPUs, summing to 25 s.", "Our DFT code, HSE06 single point with band energies (6 atoms, 128 k-points, bands at 2 k-points): 77 s on 16 vCPUs (Intel Xeon).", "Our DFT code, r²SCAN DFPT Γ-point phonons, permittivity and Born charges with their ground state (6 atoms, 243 k-points, further k-points of its own for the field's response): 71 s on 4 vCPUs (AMD EPYC 9R45).", "pydefect, finite-size charge corrections, 26 runs: 2 to 4 s each on 4 vCPUs (Intel Xeon), summing to 63 s.", "Its runs, timed or not, include those on the perfect crystal, and any on an element, but not those behind its hull of competing phases."]}}